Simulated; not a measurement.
{"formula": "Mn2RhSe4", "space_group": "C2/m", "property": "magnetic ground state among collinear orders", "method": {"name": "r²SCAN", "program": "dft", "known_error": "On metals of V to Ni other than oxides and halides in our tests, it told rightly whether a magnet has a net moment or is an antiferromagnet in 82 of 96, made strong magnets' net moments 14% too large on average, and gave moments to 13 of 22 that have no magnetic order. Its competing phases and elements may have used any of our builds. Put on one zero, their energies agreed within 0.13 meV per atom in nine of ten, but about one magnetic run in fifty ended in another state."}, "notes": ["The moments are spins alone, and a site's is that within a sphere whose radius is about 0.4 of its atom's shortest bond.", "A label such as Se2 counts that element's sites, in the structure's order.", "Plain r²SCAN's moments in the antiferromagnetic metals that we tested were about right where the measured ones are large, but 1 to 2 μB too high where those are about 2 μB or less. Plain r²SCAN also gives moments, small or large, to many metals that have no magnetic order.", "Without a U, r²SCAN can turn an insulating sulfide or selenide with moments into a metal, as r²SCAN did GaV₄S₈ in our tests, though most such metals had no gap in HSE06 either."], "caution": "Some of these results are doubtful; see the notes after them.", "values": {"magnetic_order": "antiferromagnetic", "kind_of_order_is_decided_in_this_method": true, "net_moment_μB_per_formula_unit": 0.0, "site_moments_μB": {"Mn": [3.91, -3.91], "Se2": [0.07, -0.07]}, "list_of_orders": [{"order": "the ground state's order (spins opposed in all of the Mn–Mn pairs at 3.45 Å, none at 4.11 Å and none at 5.16 Å)", "energy_meV_per_magnetic_atom": -51}, {"order": "spins opposed in half of the Mn–Mn pairs at 3.45 Å, half at 4.11 Å and none at 5.16 Å", "energy_meV_per_magnetic_atom": -21}, {"order": "spins opposed in half of the Mn–Mn pairs at 3.45 Å, half at 4.11 Å and all at 5.16 Å", "energy_meV_per_magnetic_atom": -20}, {"order": "spins opposed in none of the Mn–Mn pairs at 3.45 Å, all at 4.11 Å and none at 5.16 Å", "energy_meV_per_magnetic_atom": -6.7}, {"order": "parallel spins", "energy_meV_per_magnetic_atom": 0}]}, "structure": {"cell": {"a": 12.605, "b": 3.763, "c": 6.393, "beta": 116.24}, "sites": [["Mn", "4i", 0.2658, 0, 0.3005], ["Rh", "2a", 0, 0, 0], ["Se", "4i", 0.1092, 0, 0.4381], ["Se", "4i", 0.367, 0, 0.0178]], "relaxed_in": "r²SCAN", "starting_structure": "a calculated one from the Alexandria database"}, "ground_state": {"method": "r²SCAN", "program": "dft", "energy_above_hull_meV_per_atom": 76}, "notes_on_the_results": {"notes": ["By their coarse meshes of k-points, the list's energies can be several meV off.", "Spins are opposed in all of the Mn–Mn pairs at 3.33 Å and in none at 3.76 Å.", "This is the lowest state found from 13 collinear starts. The list's distances and energies, per Mn, are from rougher runs with fewer k-points, on the structure relaxed from parallel spins. With the two compared states relaxed and with the full k-points, this state lies 72 meV per Mn below parallel spins. The list leaves out further states, from +11.9 up."]}}